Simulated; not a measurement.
{"formula": "Ag3AlTe4", "space_group": "I-42m", "property": "band gap", "method": {"name": "HSE06, without phonons or spin–orbit coupling", "program": "dft", "known_error": "In our tests HSE06 closed several narrow gaps, of up to 0.3 eV, and an optical one of 0.75 eV. A zero can also be false where the real crystal has a lower symmetry."}, "notes": ["The calculation keeps the crystal's symmetry, so it could miss a gap that needs orbitals or charges to order, or atoms to pair."], "structure": {"cell": {"a": 6.186, "c": 12.697}, "sites": [["Ag", "2a", 0, 0, 0], ["Ag", "4d", 0, 0.5, 0.25], ["Al", "2b", 0, 0, 0.5], ["Te", "8i", 0.2423, 0.2423, 0.3791]], "relaxed_in": "r²SCAN+rVV10", "starting_structure": "a calculated one from the Alexandria database"}, "values": {"band_gap_eV": 0.0, "band_gap_with_spin_orbit_eV": null}, "ground_state": {"method": "r²SCAN+rVV10", "program": "dft", "energy_above_hull_meV_per_atom": 88, "band_gap_eV": 0.0, "band_gap_with_spin_orbit_eV": 0.0, "magnetic_order": "none"}, "notes_on_the_results": {"notes": ["HSE06 with spin–orbit coupling wasn't run, since so plain a metal would have no gap with it either."]}, "run_times": {"this_property": ["HSE06 single point with band energies (8 atoms, 75 k-points, bands at 7 k-points): 31 s on 16 vCPUs (AMD EPYC).", "HSE06 single point (8 atoms, 75 k-points): 19 s on 16 vCPUs (AMD EPYC).", "Together these used 13 vCPU-minutes."]}}